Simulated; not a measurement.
{"formula": "K2AuAsS4", "space_group": "P2_1/m", "property": "lattice thermal conductivity", "of": {"temperature_K": 600}, "method": {"name": "the phonons' Boltzmann equation with three-phonon, four-phonon and isotope scattering, and wave-like tunnelling between branches, on forces from r²SCAN+rVV10", "program": "The DFT code, phono3py 4.13 and FourPhonon 1.3, with our own scripts for the force constants", "known_error": "In our tests near 300 K, some in PBEsol, crystals that were too anharmonic for this method or had imaginary modes came out at 0.3 to 4 times the measured value."}, "notes": ["The crystal is taken as perfectly ordered, and any mixing of its elements on one kind of site, as in a solid solution, would usually lower the conductivity, and greatly if their masses differ widely.", "An element's sites are numbered in the order in which the structure lists them.", "Wavevectors q are in the reciprocal axes of the conventional cell.", "The values leave out spin–orbit coupling."], "caution": "Some of these results are doubtful; see the notes after them.", "values": {"conductivity_W_per_m_K": null}, "structure": {"cell": {"a": 6.48, "b": 6.84, "c": 9.457, "beta": 91.64}, "sites": [["K", "2e", 0.1971, 0.25, 0.5352], ["K", "2e", 0.5486, 0.25, 0.1622], ["Au", "2a", 0, 0, 0], ["As", "2e", 0.7183, 0.25, 0.7195], ["S", "2e", 0.4368, 0.25, 0.8319], ["S", "2e", 0.6894, 0.25, 0.4935], ["S", "4f", 0.0985, 0.0159, 0.2349]], "relaxed_in": "r²SCAN+rVV10", "starting_structure": "a calculated one from the Materials Project"}, "ground_state": {"method": "r²SCAN+rVV10", "program": "dft", "energy_above_hull_meV_per_atom": 0, "magnetic_order": "none"}, "notes_on_the_results": {"notes": ["The conductivity isn't settled, since at 600 K the calculated widths of its phonons are on average 32.1% of their frequencies, counting none as over 100%, and we trust this perturbation theory only up to 8%. Without four-phonon scattering, whose calculated rates are unsure once they are so high, the mean width would be 18.2%. The fitted force constants give no imaginary phonon.", "The solution itself came to 0.32 W/(m K), as a mean over directions. That and the figures below may be far off, and count as no values. In our tests, crystals that were too anharmonic mostly came out at 0.4 to 0.9 times their measured conductivities, but CuI at 4 times. The force constants were fitted to the forces in 86 randomly displaced supercells, with Born charges found by perturbation theory with r²SCAN.", "By direction, the solution came to 0.29 W/(m K) along a, 0.28 along b and 0.39 along c, and its principal values are 0.26, 0.28 and 0.43. The lowest lies 26° from a.", "The heat capacity is 1.55 MJ/(m³ K). In displacements as large as classical thermal motion's, the cubic forces are 29% of the harmonic ones. The strongest bonds set that figure, which says little of a loosely held atom. Over all the modes, most of which carry little heat, the phonons' widths are on average 32.1% of their frequencies, and would be 18.2% without four-phonon scattering. Four-phonon collisions make 40% of the scattering of those that carry the heat.", "Half of the heat is carried by phonons below 21 cm⁻¹, and nine tenths below 217, in a spectrum that reaches 467 and whose widest gap runs from 222 to 328. Half is carried by free paths of over 2.6 nm, in modes that hold 0.44% of the heat capacity. Half is carried by phonons that are faster than 1.5 km/s, and half by those that live longer than 1.5 ps. These medians follow whichever modes still carry the heat, so more scattering can raise them.", "By frequency, in steps of 50 cm⁻¹ from zero, the shares of the heat are 74, 8, 4, 4, 1, 0, 1, 3 and 4%, with 2% above 450. By branch, counted from the lowest at each wavevector, the first 6 carry 17, 36, 11, 4, 2 and 2%, and the other 42 together 28%.", "These are the 8 modes with the largest shares of the heat on this mesh of 405 wavevectors, each with its number of equivalent wavevectors, its frequency, speed and lifetime, and their joint share: branch 2 at q = (1/9, 0, 0), ×2, 10 cm⁻¹, 2.4 km/s, 15 ps, 8.2%; branch 2 at q = (0, 1/9, 0), ×2, 9 cm⁻¹, 1.6 km/s, 29 ps, 6.2%; branch 3 at q = (1/9, 0, 0), ×2, 17 cm⁻¹, 2.7 km/s, 5.1 ps, 3.5%; branch 2 at q = (0, 0, 1/5), ×2, 11 cm⁻¹, 1.5 km/s, 12 ps, 3.3%; branch 1 at q = (0, 0, 1/5), ×2, 9 cm⁻¹, 1.5 km/s, 11 ps, 3.1%; branch 2 at q = (1/9, 1/9, 0), ×4, 16 cm⁻¹, 1.9 km/s, 4.2 ps, 2.3%; branch 3 at q = (0, 0, 1/5), ×2, 25 cm⁻¹, 3.1 km/s, 2.0 ps, 2.2%; branch 1 at q = (0, 1/9, 1/5), ×4, 10 cm⁻¹, 1.3 km/s, 5.8 ps, 1.9%. The modes nearest Γ also stand for the longer waves that the mesh misses, so their shares, and those of the lowest frequencies, depend on the mesh. The four-phonon rates are sampled at random, so the lifetime and share of a mode that is scattered mostly that way can be far off.", "It would be 30% higher without four-phonon scattering, the same with one isotope of each element, and the same by relaxation times, which treat every collision as resisting the flow. Tunnelling between modes gives 71% of it, or 0.23 W/(m K), which is left out of the shares of the heat above. Our own correction for the longest sound waves, which phono3py's mesh samples poorly, gives 5% of the conductivity. In grains of 100 nm, whose walls scatter every phonon, it is 0.31 W/(m K), or 97% as much. That includes 0.23 W/(m K) of tunnelling, which was calculated again with the walls' scattering added to the modes' widths. Of the heat in those grains, tunnelling aside, half is carried below 25 cm⁻¹ and nine tenths below 378, and the lowest three branches carry 61%. With tunnelling, the conductivity within such a grain is 0.28 W/(m K) along a, 0.27 along b and 0.38 along c. Tunnelling isn't calculated again for the mean values without four-phonon scattering and with one isotope of each element, but is held at 0.23 W/(m K).", "By the fitted force constants, the lowest optical mode at Γ is 24 cm⁻¹, with 59% of its kinetic energy on Au and 34% on S (17% on S3); and the lowest mode of the waves that double the cell, at q = (1/2, 0, 0), is 18 cm⁻¹, with 75% of its kinetic energy on Au and 21% on S (20% on S3). Under 40 cm⁻¹ the fit can be off by tens of cm⁻¹, and can hide a weak instability. A mode can be low because its atoms are heavy, so these shares needn't show which atom is held most loosely.", "At 600 K its phonons are strongly damped. Heat then also shifts their frequencies, which is left out, and can change the value by a third or more.", "A separate calculation of its harmonic spectrum, by frozen waves, found no imaginary mode at its own wavevectors.", "The remaining notes are on the crystal's structure and ground state.", "At its size, the gap in r²SCAN+rVV10 is typically 20 to 40% too narrow, by our tests, and can be under half the real one."]}, "run_times": {"this_property": ["Drawing of randomly displaced supercells: 2 s on 4 vCPUs (Intel Xeon).", "r²SCAN+rVV10 single point, 90 runs: from 11 s (64 atoms, 4 k-points) to 45 s (80 atoms, 12 k-points) on 16 vCPUs (AMD EPYC), summing to 29 min.", "r²SCAN DFPT permittivity and Born charges with their ground state (16 atoms, 60 k-points, further k-points of its own for the field's response): 99 s on 16 vCPUs (AMD EPYC).", "phono3py and FourPhonon, phonon Boltzmann transport with three-phonon scattering and randomly sampled four-phonon processes, after a fit of force constants to given forces (16 atoms, 405 three-phonon q-points): 3.5 min on 16 vCPUs (AMD EPYC).", "Together these used 9.2 vCPU-hours."]}}